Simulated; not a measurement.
{"series": "Core levels of the compounds MCp(NMe2)3, as free molecules", "what_changes": "the central atom M", "about": "These values are gathered from the members' own records, and the series may have further members that aren't given here. A pair of members is compared in the methods that have both. The methods disagree on it if two put it in opposite orders, each by more than any stated margin, and it's otherwise too close to tell if one is within that margin. Signs are counted likewise. A percentage is null where the mean size is within the margin. Agreement between methods doesn't show that they're right.", "quantities": [{"quantity": "C 1s binding energy from the vacuum level, in eV", "methods_and_checks": ["Plane-wave PAW DFT in VASP 6.6.1, as the difference of total energies with and without a core hole, corrected on a surface for the hole's periodic images. Each functional takes the same structure, which r²SCAN+rVV10 in our DFT code relaxed, mostly from a learned potential's proposal. Each element's binding energies are tied to one measured line, so the functionals' agreement on their size shows little, and it's their changes between members that test them. The runs have a frozen core, and on our test molecules r²SCAN's 2p shifts of Al, Si, P and S were on average 6 to 7% larger than all-electron PySCF's, by up to 0.6 eV, and some metals' were off by as large a share or more. A small shift whose initial- and final-state parts nearly cancel can be off by a larger one. A member with unlike atoms of an element gives the sort that its note names. Unless the quantity names an element, that atom can be of another element from one member to the next, as the one that binds comes first. Outside metals each face has its own zero, its vacuum level, so a change of binding energy between faces includes that of their potentials, and spectra wouldn't show it as it stands. Members can differ in their site and coverage, and their own records have the known errors."], "members": [{"member": "TiCp(NMe2)3", "note": "1s of C bonded to H, 2 C and Ti", "r²SCAN": 289.74, "HSE06": 289.86, "RPBE": 289.63, "PBEsol": 289.8}, {"member": "ZrCp(NMe2)3", "note": "1s of C bonded to H, 2 C and Zr; its sort is unchecked against measurements", "r²SCAN": 289.84, "HSE06": 289.95, "RPBE": 289.74, "PBEsol": 289.9}, {"member": "HfCp(NMe2)3", "note": "1s of C bonded to H, 2 C and Hf; its sort is unchecked against measurements", "r²SCAN": 289.94, "HSE06": 290.04, "RPBE": 289.84, "PBEsol": 290.0}], "agreement": {"margin": 0.1, "all methods": {"on_each_member's_sign": {"agree": 3, "disagree": 0}, "on_each_pair's_order": {"agree": 1, "disagree": 0, "too_close_to_tell": 2}}, "HSE06 against r²SCAN": {"on_each_member's_sign": {"agree": 3, "disagree": 0}, "on_each_pair's_order": {"agree": 1, "disagree": 0, "too_close_to_tell": 2}, "mean_difference": 0.11, "mean_absolute_difference_as_percent_of_the_mean_size": 0.0, "mean_absolute_difference_in_changes_between_members_as_percent_of_their_mean_size": 10.0}, "RPBE against r²SCAN": {"on_each_member's_sign": {"agree": 3, "disagree": 0}, "on_each_pair's_order": {"agree": 1, "disagree": 0, "too_close_to_tell": 2}, "mean_difference": -0.103, "mean_absolute_difference_as_percent_of_the_mean_size": 0.0, "mean_absolute_difference_in_changes_between_members_as_percent_of_their_mean_size": 5.0}, "PBEsol against r²SCAN": {"on_each_member's_sign": {"agree": 3, "disagree": 0}, "on_each_pair's_order": {"agree": 1, "disagree": 0, "too_close_to_tell": 2}, "mean_difference": 0.06, "mean_absolute_difference_as_percent_of_the_mean_size": 0.0, "mean_absolute_difference_in_changes_between_members_as_percent_of_their_mean_size": 0.0}}}, {"quantity": "N 1s binding energy from the vacuum level, in eV", "methods_and_checks": ["Plane-wave PAW DFT in VASP 6.6.1, as the difference of total energies with and without a core hole, corrected on a surface for the hole's periodic images. Each functional takes the same structure, which r²SCAN+rVV10 in our DFT code relaxed, mostly from a learned potential's proposal. Each element's binding energies are tied to one measured line, so the functionals' agreement on their size shows little, and it's their changes between members that test them. The runs have a frozen core, and on our test molecules r²SCAN's 2p shifts of Al, Si, P and S were on average 6 to 7% larger than all-electron PySCF's, by up to 0.6 eV, and some metals' were off by as large a share or more. A small shift whose initial- and final-state parts nearly cancel can be off by a larger one. A member with unlike atoms of an element gives the sort that its note names. Unless the quantity names an element, that atom can be of another element from one member to the next, as the one that binds comes first. Outside metals each face has its own zero, its vacuum level, so a change of binding energy between faces includes that of their potentials, and spectra wouldn't show it as it stands. Members can differ in their site and coverage, and their own records have the known errors."], "members": [{"member": "TiCp(NMe2)3", "note": "1s of N bonded to 2 C and Ti", "r²SCAN": 402.82, "HSE06": 402.82, "RPBE": 402.77, "PBEsol": 403.03}, {"member": "ZrCp(NMe2)3", "note": "1s of N bonded to 2 C and Zr; its sort is unchecked against measurements", "r²SCAN": 402.87, "HSE06": 402.88, "RPBE": 402.82, "PBEsol": 403.07}, {"member": "HfCp(NMe2)3", "note": "1s of N bonded to 2 C and Hf; its sort is unchecked against measurements", "r²SCAN": 402.94, "HSE06": 402.93, "RPBE": 402.89, "PBEsol": 403.14}], "agreement": {"margin": 0.1, "all methods": {"on_each_member's_sign": {"agree": 3, "disagree": 0}, "on_each_pair's_order": {"agree": 1, "disagree": 0, "too_close_to_tell": 2}}, "HSE06 against r²SCAN": {"on_each_member's_sign": {"agree": 3, "disagree": 0}, "on_each_pair's_order": {"agree": 1, "disagree": 0, "too_close_to_tell": 2}, "mean_difference": 0.0, "mean_absolute_difference_as_percent_of_the_mean_size": 0.0, "mean_absolute_difference_in_changes_between_members_as_percent_of_their_mean_size": null}, "RPBE against r²SCAN": {"on_each_member's_sign": {"agree": 3, "disagree": 0}, "on_each_pair's_order": {"agree": 1, "disagree": 0, "too_close_to_tell": 2}, "mean_difference": -0.05, "mean_absolute_difference_as_percent_of_the_mean_size": 0.0, "mean_absolute_difference_in_changes_between_members_as_percent_of_their_mean_size": null}, "PBEsol against r²SCAN": {"on_each_member's_sign": {"agree": 3, "disagree": 0}, "on_each_pair's_order": {"agree": 1, "disagree": 0, "too_close_to_tell": 2}, "mean_difference": 0.203, "mean_absolute_difference_as_percent_of_the_mean_size": 0.1, "mean_absolute_difference_in_changes_between_members_as_percent_of_their_mean_size": null}}}]}